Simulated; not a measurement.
{"formula": "Ba3In4O9", "space_group": "R32", "property": "surface energy and band edges", "of": {"face": "(0 1 -1 2)", "termination": "half a plane of BaO, with O at 0.60 Å beneath it as cut"}, "method": {"name": "r²SCAN on a slab, with HSE06 for the band edges that are marked so", "program": "dft", "known_error": "In our tests on ten faces, ionisation energies were on average 0.4 eV off in HSE06 and 0.8 in r²SCAN, and up to 1.1 and 1.7 too low (MgO), and seven faces' affinities 0.3 and 0.4 eV off on average, and up to 0.9 and 1.2; the surface energy is untested."}, "notes": ["The band edges are the crystal's own, and leave out the face's states in the gap.", "The cut leaves half of one plane on each side, and a face that ends in a whole plane can have very different values.", "The cut breaks 19.1 Ba–O (2.72 to 3.23 Å) and 5.7 In–O (2.13 to 2.15 Å) bonds per nm², for the two new faces together.", "The slab is bare and stoichiometric. A learned potential (PET-OMat) chose its cut and starting positions, from which r²SCAN relaxed it, with its middle held. A reconstruction may have been missed.", "The remaining notes are on the crystal's structure and ground state.", "The gap of an oxide of Zn, Cd, In or tetravalent Sn in r²SCAN is often half the real one."], "values": {"surface_energy_J_per_m2": 0.81, "ionisation_energy_eV": 4.44, "electron_affinity_eV": 2.18, "ionisation_energy_hse06_eV": 5.03, "electron_affinity_hse06_eV": 1.95, "gap_at_face_eV": 2.08, "filled_surface_states_above_valence_top_eV": 0.18, "tensile_surface_stress_averaged_over_directions_N_per_m": 1.1, "outer_atoms_move_out_from_slab_middle_A": {"Ba": -0.22, "O": 0.06}}, "structure": {"cell": {"a": 5.91, "c": 24.476}, "sites": [["Ba", "3a", 0, 0, 0], ["Ba", "6c", 0, 0, 0.4196], ["In", "6c", 0, 0, 0.1593], ["In", "6c", 0, 0, 0.2822], ["O", "9d", 0.4595, 0, 0], ["O", "18f", 0.0129, 0.5396, 0.4434]], "relaxed_in": "r²SCAN", "starting_structure": "a calculated one, made by putting other elements into a structure from the Materials Project or the Crystallography Open Database and relaxing it with the learned potential PET-OMat", "slab": {"atoms": 160, "thickness_A": 23.6, "surface_cell": {"a": 5.91, "b": 17.69, "gamma": 90.0}}}, "ground_state": {"method": "r²SCAN", "program": "dft", "energy_above_hull_meV_per_atom": 18, "magnetic_order": "none"}, "notes_on_the_results": {"notes": ["Another cut of this face gives 0.81 J/m², as the mean of its two sides."]}, "run_times": {"this_property": ["The learned potential PET-OMat, first guess at the structure, which DFT may not use (16 atoms): 7 s on 4 vCPUs (AMD EPYC).", "The learned potential PET-OMat, screening and relaxations of candidate slabs, 4 runs: from 1.9 min (at most 128 atoms, 1 face) to 11 min (at most 128 atoms, 14 faces) on 16 vCPUs, summing to 18 min.", "r²SCAN single point, 13 runs (cell with vacuum): from 22 s (48 atoms, 9 k-points) to 3.7 min (160 atoms, 8 k-points) on 16 vCPUs, summing to 15 min.", "r²SCAN single point, 5 runs: from 24 s (16 atoms, 72 k-points) to 60 s (48 atoms, 12 k-points, cell with vacuum) on 4 vCPUs, summing to 3.4 min.", "r²SCAN relaxation in a fixed cell (48 atoms, 6 k-points, cell with vacuum, 7 steps): 5 s on one H100 GPU.", "r²SCAN relaxation in a fixed cell, 7 runs (cell with vacuum): from 33 s (48 atoms, 9 k-points, 6 steps) to 3.1 min (160 atoms, 3 k-points, 9 steps) on 16 vCPUs (AMD EPYC), summing to 10 min.", "r²SCAN single point with band energies, 4 runs (cell with vacuum): from 2.3 min (64 atoms, 16 k-points, bands at 26 k-points) to 8.7 min (160 atoms, 8 k-points, bands at 18 k-points) on 16 vCPUs (AMD EPYC), summing to 18 min.", "r²SCAN single point with band energies, 2 runs (16 atoms, bands at 1 k-point): 10 s (36 k-points) and 12 s (49 k-points) on 4 vCPUs (AMD EPYC).", "HSE06 single point with band energies (16 atoms, 49 k-points, bands at 2 k-points): 26 s on 16 vCPUs (AMD EPYC).", "HSE06 single point, 3 runs (cell with vacuum): from 18 min (48 atoms, 6 k-points) to 52 min (80 atoms, 3 k-points) on 16 vCPUs (AMD EPYC), summing to 1.8 h.", "HSE06 single point (96 atoms, 3 k-points, cell with vacuum): 95 min on 32 vCPUs (AMD EPYC).", "Together these used 97 vCPU-hours and 5 s of an H100.", "These runs were for 4 cuts of its faces together."]}}